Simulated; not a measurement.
{"formula": "Mn5In3O12", "space_group": "P1", "property": "plasma frequency and Fermi velocity", "method": {"name": "r²SCAN+U (U = 1.7 eV on Mn)", "program": "The DFT code and BoltzTraP2 26.3.1", "known_error": "In our tests on 28 metals, its plasma frequencies missed the measured ones by 13% in the median and were mostly too high, most of all in the magnets Fe and FeSn, at 1.7 and 2.6 times the measured."}, "notes": ["BoltzTraP2 interpolated the bands from 1298 irreducible k-points. The sums over the Fermi surface are at 300 K, without spin–orbit coupling. The plasma frequency is Drude's, unscreened. All electrons are taken to have one mean free path λ, which isn't calculated. Correlations that make electrons heavier are left out.", "These figures depend on the U, and this method can leave a real Mott insulator metallic.", "These are the figures of the magnetic order that is given, and can change much with that order.", "The remaining notes are on the crystal's structure and ground state.", "r²SCAN+U can choose the wrong magnetic order, or give one to a crystal that really has none."], "caution": "The crystal's structure or ground state is in some doubt; see the notes after the results.", "values": {"plasma_frequency_eV": 1.69, "rms_fermi_velocity_1e5_m_per_s": 2.87, "resistivity_times_mean_free_path_1e-16_ohm_m2": 53.3, "lowest_plasma_frequency_eV": 0.65, "highest_plasma_frequency_eV": 2.3, "resistivity_times_mean_free_path_along_best_axis_1e-16_ohm_m2": 28.7, "resistivity_times_mean_free_path_along_worst_axis_1e-16_ohm_m2": 227, "spin_polarisation_of_current_percent": 100}, "structure": {"cell": {"a": 5.119, "b": 5.329, "c": 7.789, "alpha": 89.85, "beta": 88.8, "gamma": 89.76}, "sites": [["Mn", "1a", 0, 0, 0], ["Mn", "1a", 0.0034, 0.9987, 0.5072], ["Mn", "1a", 0.0181, 0.4478, 0.7612], ["Mn", "1a", 0.4959, 0.4978, 0.002], ["Mn", "1a", 0.5006, 0.4983, 0.5096], ["In", "1a", 0.4789, 0.9399, 0.7485], ["In", "1a", 0.523, 0.0593, 0.2624], ["In", "1a", 0.9745, 0.5587, 0.2453], ["O", "1a", 0.1279, 0.9374, 0.2719], ["O", "1a", 0.191, 0.6937, 0.9457], ["O", "1a", 0.1979, 0.7024, 0.5841], ["O", "1a", 0.3075, 0.1931, 0.9316], ["O", "1a", 0.3135, 0.1906, 0.559], ["O", "1a", 0.37, 0.4393, 0.2381], ["O", "1a", 0.6246, 0.56, 0.7727], ["O", "1a", 0.6972, 0.7973, 0.0813], ["O", "1a", 0.7002, 0.7963, 0.443], ["O", "1a", 0.7984, 0.2962, 0.0689], ["O", "1a", 0.8032, 0.2951, 0.4262], ["O", "1a", 0.8746, 0.0626, 0.7372]], "relaxed_in": "r²SCAN+U (U = 1.7 eV on Mn)", "starting_structure": "a calculated one from the Alexandria database"}, "ground_state": {"method": "r²SCAN+U", "program": "dft", "energy_above_hull_meV_per_atom": 58, "magnetic_order": "ferromagnetic", "kind_of_order_is_decided_in_this_method": false}, "notes_on_the_results": {"notes": ["The plasma frequency is 2.30 eV at 2° from [110], 1.68 along [1−10] and 0.65 normal to the ab plane, with a root mean square of 1.69.", "The resistivity times λ is 28.7 × 10⁻¹⁶ Ω m² at 2° from [110], 58.4 along [1−10] and 227 along c, with a harmonic mean of 53.3.", "The mean plasma frequency is 1.69 eV for the majority spin and 0.00 eV for the minority spin, which add in squares. In these sums the two spins have 0.14 and 0.00 states per eV and atom. With one relaxation time, the current's spin polarisation is 100%, in favour of the majority spin.", "The remaining notes are on the crystal's structure and ground state.", "The magnetic order is undecided, since the lowest states are too close to rank with confidence.", "The crystal comes out as a metal with its U, which suits insulators: a U favours moments, and an order of charges or orbitals that would open a gap can be missed."]}, "run_times": {"this_property": ["r²SCAN+U single point with band energies, 7 runs (20 atoms, 448 k-points, spin-polarised): from 2.0 min (bands at 176 k-points) to 3.6 min (bands at 320 k-points) on 16 vCPUs (AMD EPYC), summing to 19 min.", "BoltzTraP2, band interpolation and Boltzmann transport, 3 runs (20 atoms, 4 bands): from 2 s (176 irreducible k-points) to 5 s (1,298 irreducible k-points) on 4 vCPUs (AMD EPYC), summing to 10 s.", "Together these used 5.1 vCPU-hours."]}}